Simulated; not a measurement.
{"formula": "Ca3GaN3", "space_group": "P6_3/m", "property": "lattice thermal conductivity", "of": {"temperature_K": 300}, "method": {"name": "the phonons' Boltzmann equation with three-phonon, four-phonon and isotope scattering, and wave-like tunnelling between branches, on forces from r²SCAN", "program": "The DFT code, phono3py 4.13 and FourPhonon 1.3, with our own scripts for the force constants", "known_error": "In our test of r²SCAN near 300 K on 44 crystals that are bonded in three dimensions, it lay typically 13% above single crystals' measured values and 50% above polycrystals', and one in ten was off by a factor of 2."}, "notes": ["The crystal is taken as perfectly ordered, and any mixing of its elements on one kind of site, as in a solid solution, would usually lower the conductivity, and greatly if their masses differ widely.", "The conductivity is a mean over directions, for the perfect lattice as it is at 0 K, whether or not that survives to this temperature.", "The force constants were fitted to the forces in 86 randomly displaced supercells, with Born charges found by perturbation theory with r²SCAN.", "The strongest bonds set the cubic forces' share, which says little of a loosely held atom.", "The carriers' medians are weighted by the heat that each mode carries, and that of the free path needn't be the product of the other two. These medians follow whichever modes still carry the heat, so more scattering can raise them.", "Branches are counted from the lowest at each wavevector.", "The phonons' mesh has 539 wavevectors, and a listed mode's share of the heat is that of all its equivalent wavevectors together. The modes nearest Γ also stand for the longer waves that the mesh misses, so their shares, and those of the lowest frequencies, depend on the mesh.", "Tunnelling between branches is in the conductivity, and is left out of the shares of the heat and of the medians.", "Wavevectors q are in the reciprocal axes of the conventional cell.", "The remaining notes are on the crystal's structure and ground state.", "The gap in r²SCAN is typically 20 to 30% too narrow, by our tests."], "caution": "The crystal's structure or ground state is in some doubt; see the notes after the results.", "values": {"conductivity_W_per_m_K": 7.6, "conductivity_by_axis_W_per_m_K": {"a": 6.9, "b": 6.9, "c": 8.8}, "isotopically_pure_conductivity_W_per_m_K": 7.6, "conductivity_in_100_nm_grains_W_per_m_K": 4.5, "conductivity_by_axis_within_one_100_nm_grain_W_per_m_K": {"a": 4.2, "b": 4.2, "c": 5.0}, "frequency_below_which_heat_is_carried_in_100_nm_grains_cm-1": {"50%": 94, "90%": 235}, "percent_of_heat_by_the_lowest_three_branches_in_100_nm_grains": 73, "lattice_thermal_diffusivity_mm2_per_s": 3.6, "isochoric_heat_capacity_MJ_per_m3_K": 2.12, "heat_carriers": {"median_free_path_nm": 51, "median_speed_km_per_s": 3.9, "median_lifetime_ps": 13, "percent_of_heat_capacity_that_carries_half_the_heat": 0.71}, "frequency_below_which_heat_is_carried_cm-1": {"50%": 66, "90%": 180}, "percent_of_heat_by_frequency_cm-1": {"0 to 50": 29, "50 to 100": 43, "100 to 150": 16, "150 to 200": 4, "200 to 250": 3, "250 to 300": 2, "over 300": 4}, "percent_of_heat_by_branch": {"1": 31, "2": 32, "3": 21, "4": 2, "5": 1, "6": 1, "7 to 42": 12}, "modes_that_carry_the_most_heat": [{"branch": 1, "at": "q = (1/7, 0, 0)", "equivalent_wavevectors": 6, "frequency_cm-1": 31, "speed_km_per_s": 4.0, "lifetime_ps": 110, "percent_of_heat": 9.3}, {"branch": 3, "at": "q = (1/7, 0, 1/11)", "equivalent_wavevectors": 12, "frequency_cm-1": 66, "speed_km_per_s": 6.5, "lifetime_ps": 18, "percent_of_heat": 6.5}, {"branch": 2, "at": "q = (0, 0, 1/11)", "equivalent_wavevectors": 2, "frequency_cm-1": 24, "speed_km_per_s": 4.0, "lifetime_ps": 210, "percent_of_heat": 4.7}, {"branch": 1, "at": "q = (0, 0, 1/11)", "equivalent_wavevectors": 2, "frequency_cm-1": 24, "speed_km_per_s": 4.0, "lifetime_ps": 210, "percent_of_heat": 4.7}, {"branch": 2, "at": "q = (1/7, 0, 1/11)", "equivalent_wavevectors": 12, "frequency_cm-1": 39, "speed_km_per_s": 3.9, "lifetime_ps": 26, "percent_of_heat": 3.5}, {"branch": 3, "at": "q = (1/7, 0, 0)", "equivalent_wavevectors": 6, "frequency_cm-1": 53, "speed_km_per_s": 6.7, "lifetime_ps": 13, "percent_of_heat": 3.2}, {"branch": 1, "at": "q = (1/7, 1/7, 0)", "equivalent_wavevectors": 6, "frequency_cm-1": 53, "speed_km_per_s": 4.0, "lifetime_ps": 42, "percent_of_heat": 2.5}, {"branch": 2, "at": "q = (1/7, 0, 0)", "equivalent_wavevectors": 6, "frequency_cm-1": 32, "speed_km_per_s": 4.0, "lifetime_ps": 29, "percent_of_heat": 2.5}], "heat_capacity_weighted_anharmonic_linewidth_percent_of_frequency": 1.5, "cubic_forces_at_classical_thermal_displacements_percent_of_harmonic": 17, "four_phonon_percent_of_heat_carrying_phonons_scattering": 3, "tunnelling_percent_of_conductivity": 3}, "structure": {"cell": {"a": 7.157, "c": 5.05}, "sites": [["Ca", "6h", 0.3515, 0.069, 0.25], ["Ga", "2c", "1/3", "2/3", 0.25], ["N", "6h", 0.0832, 0.6934, 0.25]], "relaxed_in": "r²SCAN", "starting_structure": "a calculated one from the Materials Project"}, "ground_state": {"method": "r²SCAN", "program": "dft", "energy_above_hull_meV_per_atom": 0, "magnetic_order": "none"}, "notes_on_the_results": {"notes": ["The conductivity would be 4% higher without four-phonon scattering, and unchanged in the relaxation-time approximation.", "Our own correction for the longest sound waves, which phono3py's mesh samples poorly, gives 15% of the conductivity.", "The grains' walls are taken to scatter every phonon. The conductivity in grains includes 0.25 W/(m K) of tunnelling, which was calculated again with the walls' scattering added to the modes' widths. The values by axis within one grain include tunnelling.", "Tunnelling isn't calculated again for the mean values without four-phonon scattering and with one isotope of each element, but is held at 0.25 W/(m K).", "By the fitted force constants, the lowest optical mode at Γ is 136 cm⁻¹, moving the atoms mostly perpendicular to c, with 47% of its kinetic energy on Ga and 43% on Ca; and the lowest mode of the waves that double the cell, at M, is 83 cm⁻¹, moving the atoms mostly perpendicular to c, with 55% of its kinetic energy on Ca, 29% on Ga and 16% on N. A mode can be low because its atoms are heavy, so these shares needn't show which atom is held most loosely.", "A separate calculation of its harmonic spectrum, by frozen waves, found no imaginary mode at its own wavevectors.", "The remaining notes are on the crystal's structure and ground state.", "Learned potentials relaxed some other structures of this formula and put them higher, and DFT didn't calculate them, so one may still be lower."]}, "run_times": {"this_property": ["Drawing of randomly displaced supercells: 1 s on 4 vCPUs (Intel Xeon).", "r²SCAN single point, 47 runs: from 15 s (56 atoms, 6 k-points) to 3.6 min (70 atoms, 2×2×2 k-mesh) on 4 vCPUs, summing to 37 min.", "r²SCAN single point, 38 runs: from 11 s (56 atoms, 2×2×2 k-mesh) to 25 s (70 atoms, 12 k-points) on 16 vCPUs, summing to 10 min.", "r²SCAN single point, 5 runs (70 atoms, 12 k-points): 3 to 4 s each on one H100 GPU, summing to 16 s.", "r²SCAN DFPT permittivity and Born charges with their ground state (14 atoms, 96 k-points, further k-points of its own for the field's response): 2.1 min on 4 vCPUs (Intel Xeon Platinum 8488C).", "phono3py and FourPhonon, phonon Boltzmann transport with three-phonon scattering and randomly sampled four-phonon processes, after a fit of force constants to given forces (14 atoms, 539 three-phonon q-points): 2.4 min on 16 vCPUs (Intel Xeon).", "Together these used 5.9 vCPU-hours and 16 s of an H100."]}}